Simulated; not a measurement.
{"formula": "Li2PtI6", "space_group": "R-3", "property": "refractive index and optical absorption", "method": {"name": "r²SCAN+rVV10 by independent particles, moved to HSE06's gap, without excitons, local fields, phonons or spin–orbit coupling", "program": "dft", "known_error": "In our tests on 54 crystals with direct gaps over 1.2 eV, it missed the refractive index measured below the gap by 3% on average, while Abbe numbers were about a quarter too high, and absorption near the edge was often only half the measured."}, "notes": ["Local fields would lower the index and the absorption most for light polarised perpendicular to its layers. In our tests on four layered semiconductors, that index less the one within the layers was 0.2 to 0.6 too high, so a large birefringence may be half the real one, and a small one many times too small or of the wrong sign. If p, d or f levels of Pt and I form a band edge, spin–orbit coupling mixes them, which can brighten a weak or forbidden transition, though not one that parity forbids.", "The onsets share the error of HSE06's gap. In our tests on nine compounds of Pd, Pt or Ir without moments, none an oxide, fluoride or chloride, HSE06 missed the measured gap by 0.3 eV on average, either way.", "Coordinates of k are in the reciprocal axes of the conventional cell.", "The remaining notes are on the crystal's structure and ground state.", "In our tests on compounds of Rh, Ir, Pd, Pt or Au with oxygen or a halogen, the gap in r²SCAN+rVV10 was typically 30 to 50% narrower than HSE06's, which may itself be too wide.", "With spin–orbit coupling a gap in r²SCAN+rVV10 is usually too narrow, so it needn't be nearer the real one than the gap without."], "caution": "Some of these results are doubtful; see the notes after them.", "values": {"refractive_index_at_long_wavelengths": 2.58, "electronic_permittivity": 6.66, "refractive_index_at_589_nm": 3.72, "refractive_index_at_589_nm_by_polarisation": {"across c": 3.69, "along c": 3.78}, "birefringence_at_long_wavelengths": 0.019, "birefringence_at_589_nm": 0.085, "abbe_number": null, "onset_of_direct_absorption_at_1_per_μm_eV": 2.1, "onset_above_band_gap_eV": 0.33, "onset_of_direct_absorption_at_10_per_μm_eV": 2.17, "direct_absorption_at_589_nm_per_μm": 3.2, "efficiency_of_an_ideal_solar_cell_0.5_μm_thick_by_direct_absorption_percent": 16.8}, "structure": {"cell": {"a": 7.084, "c": 19.697}, "sites": [["Li", "6c", 0, 0, 0.3303], ["Pt", "3a", 0, 0, 0], ["I", "18f", 0.0098, 0.313, 0.0802]], "relaxed_in": "r²SCAN+rVV10", "starting_structure": "a calculated one, made by putting other elements into a structure from the Materials Project or the Crystallography Open Database and relaxing it with the learned potential PET-OMat"}, "ground_state": {"method": "r²SCAN+rVV10", "program": "dft", "energy_above_hull_meV_per_atom": 0, "magnetic_order": "none"}, "notes_on_the_results": {"notes": ["Every transition is moved up by 0.60 eV, which makes the least direct gap 2.10 eV, as in HSE06. The band gap in HSE06 is 1.77 eV, and without phonons nothing is absorbed between the two.", "The transition across r²SCAN+rVV10's least direct gap, at a point near k = (0.39, −0.22, 0.61), is weak: its Kane energy 2|p|²/m is 0.17 eV, as a mean over polarisations (0.04 across c and 0.44 along c). The first transition at that point whose mean Kane energy is 1 eV or more lies 2.37 eV higher. But absorption is strong just above that gap, so the transition across the least direct gap doesn't describe the edge.", "Up to 9 eV, the mean ε₂, smoothed by 0.1 eV, has peaks of 10 at 2.4 eV, 5.4 at 5.0 eV and 9.4 at 8.1 eV.", "Light of 589 nm lies above the direct gap, so the index there is the real part of a complex one, which we haven't tested and which can change fast with the wavelength. The mean index doesn't rise from 656 nm to 486, where it is 3.12 and 2.75, so it has no Abbe number.", "Sunlight (AM1.5G) offers 20.5 mA/cm² above the band gap of 1.77 eV, of which a film 500 nm thick on a mirror, with no reflection at its front, absorbs 12.5 by direct transitions. With only the radiative loss of a perfect absorber with that gap, a film's efficiency would be 16.8%. With so indirect a gap a real film also absorbs with a phonon's help, as silicon does, and could be far more efficient.", "Spin–orbit coupling, which is left out, narrows the least direct gap by 0.30 eV, and may move the onsets by as much. The absorption at 589 nm could then be much stronger. A solar cell's efficiency could be far from this one."]}, "run_times": {"this_property": ["HSE06 single point with band energies (9 atoms, 4×4×4 k-mesh, bands at 2 k-points): 19 s on 16 vCPUs (AMD EPYC).", "r²SCAN+rVV10 single point with independent-particle optics (9 atoms, 4×4×4 k-mesh, 118 bands, k·p interpolation between the k-points): 47 s on 4 vCPUs (Intel Xeon).", "r²SCAN+rVV10 single point with independent-particle optics (9 atoms, 4×4×4 k-mesh, 1 k-point for the optics, 21 empty bands): 32 s on 4 vCPUs (Intel Xeon).", "Together these used 10 vCPU-minutes."]}}